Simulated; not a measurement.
{"reaction": "Hf(NHtBu)(OMe)3 → Hf(NH2)(OMe)3 + Me2C=CH2", "what": "Loss of an alkene from NHtBu in (tert-butylamido)trimethoxohafnium, in the gas", "ligands": {"NHtBu": "tert-butylamido", "OMe": "methoxo", "NH2": "amido"}, "about": "Each species is calculated as one uncharged molecule in vacuum, in its lowest form found, whatever its form in a real solid, liquid or vapour. Molecules are chosen to fill series, and some have never been made.", "series": ["Loss of an alkene from NHtBu in M(NHtBu)(OMe)3, in the gas", "Loss of an alkene from X in Hf(OMe)3X, in the gas", "Loss of an alkene from NHtBu in Hf(NHtBu)Z3, in the gas"], "method": {"program": "The DFT code, in Gaussian basis sets, with all electrons and scalar relativity (X2C).", "structures": "Shapes, conformers and spins were searched with the learned potential OrbMol-v2. The lowest few of each spin were then relaxed in PBE0-D3(BJ), which also gave the harmonic vibrations. That used x2c-TZVPPall on C and H, and the energies' basis on other atoms.", "energies": "Single points on those structures, each with a search for lower electronic states, in x2c-TZVPPall (quadruple zeta from K on) with added diffuse functions, and with no counterpoise correction. Open shells are unrestricted, and so is a singlet where that lowers it. Each species has the spin that is lowest in ωB97M-V, which is the main method. ωB97M(2) is a double hybrid.", "CCSD(T)": "On restricted Hartree–Fock orbitals, in x2c-TZVPPall, plus MP2's change on going to x2c-QZVPPall with added diffuse functions. Hf to Hg instead have cc-pwCVTZ-PP and cc-pwCVQZ-PP, with core potentials. The valence is correlated, with any shells just under it, and the rest is frozen. It isn't extrapolated to a complete basis.", "thermal_terms": "An ideal gas at 1 bar, of rigid rotors with PBE0-D3(BJ)'s unscaled harmonic vibrations. The entropy of modes under about 100 cm⁻¹ is damped by Grimme's formula. Only one conformer counts, so entropies and free energies of floppy molecules are rough. All the methods share these terms, and the spin–orbit shift.", "charges_and_bond_orders": "Intrinsic charges and spin populations come from the DFT code's own form of intrinsic atomic orbitals, and bond orders are Wiberg–Mayer indices in similar orbitals.", "spin_orbit_coupling": "Its shift is that of self-consistent two-component PBE0, in a triple-zeta basis with spin–orbit core potentials on heavy atoms. A light degenerate radical has its first-order lowering instead, and a free F, Cl or Br atom has its hydride's shift plus that lowering (an atom's from the DFT code's built-in PBE atom)."}, "check_against_measurements": "This kind of step is unchecked, as the check had no such case. On 16 measured enthalpies of reductive elimination (of H2, CH4, SiH4 or a halogen, mostly from groups 13 and 14), ωB97M-V is off by a mean of 11 kJ/mol (3.7%), and passes the marks that were set beforehand.", "check_of_the_search": "Of 139 random reactions that were searched again, with 2.5 times the effort and other random starts, 0 of 263 species and 2 of 32 saddles came out over 4 kJ/mol lower. The largest fall in a barrier was 41 kJ/mol (13%). The reaction enthalpies moved by a mean of 0.1 kJ/mol (0.04%). That leaves out 1 whose repeat hadn't ended.", "products_less_reactants": {"enthalpy_at_298_K_kJ_per_mol": {"ωB97M-V": 68.6, "PBE0-D3(BJ)": 74.7, "r²SCAN-D4": 68.2, "ωB97M(2)": 74.0, "CCSD(T)": 70.7}, "agreement": "The 5 values agree on its sign. They span 7 kJ/mol, or 10% of ωB97M-V's.", "its_parts_kJ_per_mol": {"ωB97M-V electronic energy": 78.8, "spin–orbit shift": 0.1, "PBE0-D3(BJ) zero-point energy": -13.1, "heating to 298 K": 2.7}, "PBE0-D3(BJ)_entropy_at_298_K_J_per_mol_K": 195, "ωB97M-V_Gibbs_energy_at_1_bar_kJ_per_mol": {"298 K": 11, "500 K": -31, "700 K": -73}, "D3(BJ)_dispersion's_part_of_PBE0's_value_kJ_per_mol": 19.4}, "barrier": {"path": "One step, in the reactant's spin, in which a hydrogen moves from the alkyl group's second carbon to the ligand's donor atom, whose bond to that group breaks. No other mechanism was searched, and one may be faster.", "search": "It's the lowest found in 48 tries with the learned potential OrbMol-v2, refined in PBE0-D3(BJ). Only the potential's own saddle, which lies close by, was followed downhill to both sides.", "check_against_measurements": "This kind of step is unchecked, as the check had no such case. A check on 9 measured activation energies (of β-hydride elimination from alkyls of B, Al and Ga, and of the decay of SiH4, Si2H6 and GeH4) missed its marks, as only 5 gave a saddle in PBE0. With ωB97M-V added for such saddles, 9 of the same cases give one, and ωB97M-V is off by a mean of 10 kJ/mol (6.3%), and most on Si2H6, whose saddle lies under its products. Its changes between like molecules are 83% off, and too few are clear for a verdict.", "from_the_separate_reactants_to_the_saddle_without_tunnelling": {"enthalpy_at_298_K_kJ_per_mol": {"ωB97M-V": 289.7, "PBE0-D3(BJ)": 282.3, "r²SCAN-D4": 277.9, "ωB97M(2)": 292.1, "CCSD(T)": 291.1}, "agreement": "The 5 values agree on its sign. They span 14 kJ/mol, or 5% of ωB97M-V's.", "its_parts_kJ_per_mol": {"ωB97M-V electronic energy": 305.1, "spin–orbit shift": 0.0, "PBE0-D3(BJ) zero-point energy": -14.8, "heating to 298 K": -0.6}, "PBE0-D3(BJ)_entropy_at_298_K_J_per_mol_K": 2, "ωB97M-V_Gibbs_energy_at_1_bar_kJ_per_mol": {"298 K": 289, "500 K": 288, "700 K": 287}, "D3(BJ)_dispersion's_part_of_PBE0's_value_kJ_per_mol": -2.0}, "saddle_in_PBE0-D3(BJ)": {"imaginary_wavenumber_cm⁻¹": 846, "breaking": [{"bond": "C–H", "length_Å": 1.757, "order": 0.26}, {"bond": "N–C", "length_Å": 1.586, "order": 0.81}], "forming": [{"bond": "N–H", "length_Å": 1.121, "order": 0.59}], "moving_hydrogen's_intrinsic_charge_e": 0.3, "centre's_intrinsic_charge_e": 1.56, "atoms_Å": "Hf 0.000 0.000 0.000; C 2.534 -0.155 -2.006; C 2.437 1.339 -1.758; C 3.660 1.878 -1.089; C 1.912 2.068 -2.983; N 1.379 1.539 -0.594; H 2.894 -0.666 -1.110; H 1.580 -0.597 -2.321; H 3.256 -0.343 -2.801; H 3.889 2.908 -1.370; H 4.541 1.245 -1.189; H 2.301 1.731 0.016; H 2.611 1.929 -3.809; H 0.928 1.712 -3.307; H 1.847 3.142 -2.789; H 0.987 2.471 -0.707; C -1.611 -1.189 -2.608; O -0.946 -0.613 -1.534; H -0.966 -1.206 -3.491; H -1.904 -2.217 -2.377; H -2.513 -0.620 -2.852; C 1.816 -2.346 1.416; O 1.038 -1.339 0.857; H 1.577 -3.313 0.965; H 1.641 -2.413 2.493; H 2.877 -2.139 1.252; C -2.094 1.261 2.185; O -1.183 0.845 1.222; H -1.933 2.316 2.425; H -3.120 1.144 1.822; H -1.981 0.679 3.104"}}, "rates": {"method": "Transition-state theory for this one path, with no tunnelling or recrossing. It's capped where the step or its reverse would outrun the collisions of hard spheres 5 Å across. It's the forward rate alone, in the high-pressure limit, so a small molecule at a reactor's pressure can be far slower, and a surface far faster. The rates aren't checked against measurements, and an error of 10 kJ/mol changes one 8-fold at 300 °C. The methods share their entropies, whose error can be tenfold too, and isn't in the spread.", "200 °C": {"log10_of_the_rate_per_s": {"ωB97M-V": -18.8, "PBE0-D3(BJ)": -18.0, "r²SCAN-D4": -17.6, "ωB97M(2)": -19.1, "CCSD(T)": -19.0}, "spread_across_methods_in_powers_of_ten": 1.6, "in_ωB97M-V": {"set_by": "the saddle", "ΔH_kJ_per_mol": 290, "log10_of_the_prefactor_of_exp(−ΔH/RT)_per_s": 13.1}}, "300 °C": {"log10_of_the_rate_per_s": {"ωB97M-V": -13.2, "PBE0-D3(BJ)": -12.5, "r²SCAN-D4": -12.1, "ωB97M(2)": -13.4, "CCSD(T)": -13.3}, "spread_across_methods_in_powers_of_ten": 1.3, "in_ωB97M-V": {"set_by": "the saddle", "ΔH_kJ_per_mol": 290, "log10_of_the_prefactor_of_exp(−ΔH/RT)_per_s": 13.2}}, "400 °C": {"log10_of_the_rate_per_s": {"ωB97M-V": -9.2, "PBE0-D3(BJ)": -8.6, "r²SCAN-D4": -8.3, "ωB97M(2)": -9.4, "CCSD(T)": -9.3}, "spread_across_methods_in_powers_of_ten": 1.1, "in_ωB97M-V": {"set_by": "the saddle", "ΔH_kJ_per_mol": 290, "log10_of_the_prefactor_of_exp(−ΔH/RT)_per_s": 13.3}}}, "species": [{"species": "Hf(NHtBu)(OMe)3", "name": "(tert-butylamido)trimethoxohafnium", "formula": "C7H19HfNO3", "spin": "singlet", "starts_relaxed": {"by the learned potential": 40, "by DFT, until clearly higher": 1}, "in_PBE0-D3(BJ)": {"bonds_to_the_centre": [{"ligand": "NHtBu", "count": 1, "distances_Å": {"Hf–N": 2.037}, "bond_order": 0.97, "relaxed_force_constant_N_per_m": 303, "ligand's_intrinsic_charge_e": -0.36}, {"ligand": "OMe", "count": 3, "distances_Å": {"Hf–O": 1.92}, "bond_order": 0.95, "relaxed_force_constant_N_per_m": 389, "ligand's_intrinsic_charge_e": -0.4}], "angles_degrees": {"N–Hf–O": [104, 110], "O–Hf–O": [109, 112]}, "centre's_charge_e": {"intrinsic": 1.52, "Bader": 2.63}, "dipole_moment_D": 0.12, "highest_filled_level_eV": -6.25, "orbital_gap_eV": 5.95, "zero_point_energy_kJ_per_mol": 685.3, "entropy_at_298_K_J_per_mol_K": 616, "strongest_harmonic_infrared_bands_[cm⁻¹,km/mol]": [[1225, 1288], [1247, 299], [2997, 273], [3006, 109], [3069, 154]], "atoms_Å": "Hf 0.000 0.000 0.000; C 2.465 -0.035 -2.153; C 2.303 1.410 -1.694; C 3.603 1.886 -1.049; C 1.977 2.290 -2.901; N 1.215 1.463 -0.729; H 2.704 -0.685 -1.306; H 1.547 -0.397 -2.625; H 3.272 -0.127 -2.881; H 4.437 1.854 -1.755; H 3.849 1.259 -0.189; H 3.500 2.916 -0.697; H 2.780 2.266 -3.642; H 1.053 1.954 -3.374; H 1.839 3.329 -2.589; H 1.080 2.411 -0.398; C -1.548 -1.372 -2.567; O -0.977 -0.824 -1.433; H -0.945 -1.153 -3.456; H -1.631 -2.460 -2.476; H -2.552 -0.968 -2.734; C 1.918 -2.270 1.427; O 1.042 -1.349 0.884; H 1.541 -3.291 1.299; H 2.058 -2.093 2.499; H 2.901 -2.211 0.945; C -2.118 1.308 2.137; O -1.159 0.916 1.216; H -2.033 2.380 2.342; H -3.127 1.113 1.760; H -1.997 0.771 3.083"}}, {"species": "Hf(NH2)(OMe)3", "name": "amidotrimethoxohafnium", "formula": "C3H11HfNO3", "spin": "singlet", "starts_relaxed": {"by the learned potential": 32, "by DFT, until clearly higher": 1}, "in_PBE0-D3(BJ)": {"bonds_to_the_centre": [{"ligand": "NH2", "count": 1, "distances_Å": {"Hf–N": 2.037}, "bond_order": 0.99, "relaxed_force_constant_N_per_m": 310, "ligand's_intrinsic_charge_e": -0.4}, {"ligand": "OMe", "count": 3, "distances_Å": {"Hf–O": 1.919}, "bond_order": 0.96, "relaxed_force_constant_N_per_m": 387, "ligand's_intrinsic_charge_e": -0.4}], "angles_degrees": {"N–Hf–O": [107, 111], "O–Hf–O": [109, 114]}, "centre's_charge_e": {"intrinsic": 1.56, "Bader": 2.65}, "dipole_moment_D": 0.33, "highest_filled_level_eV": -6.78, "orbital_gap_eV": 6.45, "zero_point_energy_kJ_per_mol": 388.9, "entropy_at_298_K_J_per_mol_K": 521, "strongest_harmonic_infrared_bands_[cm⁻¹,km/mol]": [[397, 163], [1224, 1352], [1270, 140], [3003, 374], [3068, 190]], "atoms_Å": "Hf 0.000 0.000 0.000; N -1.514 -0.311 1.326; H -2.369 0.224 1.385; H -1.540 -1.029 2.034; C -0.747 -1.784 -2.658; O -0.301 -0.987 -1.618; H -1.636 -2.353 -2.366; H -1.005 -1.175 -3.531; H 0.029 -2.496 -2.961; C 2.854 -1.064 1.241; O 1.602 -0.638 0.829; H 3.551 -0.222 1.310; H 3.270 -1.795 0.540; H 2.794 -1.535 2.228; C 0.167 3.181 -0.829; O 0.017 1.870 -0.408; H -0.180 3.875 -0.056; H 1.216 3.408 -1.043; H -0.414 3.367 -1.739"}}, {"species": "Me2C=CH2", "name": "isobutene", "formula": "C4H8", "smiles": "C=C(C)C", "spin": "singlet"}], "run_times": ["search over shapes, conformers and spins, with the learned potential OrbMol-v2, 3 runs (12 to 31 atoms): 18 to 302 s each on 4 vCPUs (AMD EPYC, Intel Xeon).", "PBE0-D3(BJ) relaxations and vibrations, in the DFT code (31 atoms): 460 s on 16 vCPUs (AMD EPYC).", "single points in four functionals, with PBE0's charges and bond orders, in the DFT code, 2 runs (31 atoms): 207 to 233 s each on 16 vCPUs (AMD EPYC).", "PBE0-D3(BJ) relaxations and vibrations, in the DFT code (19 atoms): 223 s on 8 vCPUs (AMD EPYC).", "single points in four functionals, with PBE0's charges and bond orders, in the DFT code (19 atoms): 91 s on 8 vCPUs (AMD EPYC).", "PBE0-D3(BJ) relaxations and vibrations, in the DFT code (12 atoms): 16 s on 4 vCPUs (AMD EPYC).", "single points in four functionals, with PBE0's charges and bond orders, in the DFT code (12 atoms): 53 s on 4 vCPUs (AMD EPYC).", "PBE0 single points without and with spin–orbit coupling, in the DFT code, 2 runs (31 atoms): 42 to 45 s each on 16 vCPUs (AMD EPYC).", "CCSD(T) in a triple-zeta basis, and MP2 in a quadruple-zeta one, in the DFT code, 2 runs (31 atoms): 50 to 58 s each on one H200.", "PBE0 single points without and with spin–orbit coupling, in the DFT code (19 atoms): 9 s on 8 vCPUs (AMD EPYC).", "CCSD(T) in a triple-zeta basis, and MP2 in a quadruple-zeta one, in the DFT code (19 atoms): 385 s on 32 vCPUs (AMD EPYC).", "PBE0 single points without and with spin–orbit coupling, in the DFT code (12 atoms): 4 s on 4 vCPUs (AMD EPYC).", "CCSD(T) in a triple-zeta basis, and MP2 in a quadruple-zeta one, in the DFT code (12 atoms): 16 s on 8 vCPUs (AMD EPYC).", "search for the saddle point, with the learned potential OrbMol-v2 (31 atoms): 1,545 s on 4 vCPUs (AMD EPYC).", "PBE0-D3(BJ) saddle search and vibrations, in the DFT code (31 atoms): 395 s on 16 vCPUs (AMD EPYC)."]}